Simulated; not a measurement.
{"formula": "Li6UO6", "space_group": "R-3m", "property": "pair of antisites", "of": {"defect": "Li and U on each other's sites", "charge": 0}, "method": {"name": "r²SCAN supercell, relaxed in a fixed cell", "program": "dft", "known_error": "It wasn't checked against measurement; in our tests larger cells changed it by up to 0.52 eV, and may change it by more where the two atoms aren't neighbours or leave their sites."}, "notes": ["Two nearby atoms of unlike elements, from among Li and U, were exchanged in a supercell of 78 atoms that repeats every 10.0 Å, and all atoms were relaxed in the fixed cell.", "Only the neutral defect was calculated, though in a crystal with a gap a charged one may cost less.", "The values leave out spin–orbit coupling.", "The remaining notes are on the crystal's structure and ground state.", "Where empty 5f levels set the gap, that in r²SCAN can be far narrower than a hybrid functional's, and we haven't tested it against measurement.", "With spin–orbit coupling a gap in r²SCAN is usually too narrow, so it needn't be nearer the real one than the gap without."], "caution": "Some of these results are doubtful; see the notes after them.", "values": {"energy_to_exchange_two_nearby_atoms_eV": 5.39}, "structure": {"cell": {"a": 8.368, "c": 7.353}, "sites": [["Li", "18f", 0.3551, 0, 0], ["U", "3a", 0, 0, 0], ["O", "18h", 0.1241, 0.8759, 0.1456]], "relaxed_in": "r²SCAN", "starting_structure": "a calculated one from the Materials Project"}, "ground_state": {"method": "r²SCAN", "program": "dft", "energy_above_hull_meV_per_atom": 0, "magnetic_order": "none"}, "notes_on_the_results": {"notes": ["Those differ slightly, which adds to the error of any difference between the runs, and can by itself fail a check.", "The pair is Li–U (2.97 Å), whose exchange takes 5.39 eV.", "The mean distance to the atoms that were nearest to each site goes from 1.96 to 2.12 Å with U on Li's site (4 O, which end at 1.90 to 2.41 Å) and from 2.09 to 2.53 Å with Li on U's site (6 O, which end at 1.86 to 3.58 Å). Those atoms are each site's nearest before the swap, and needn't be so afterwards. The distances that shorten by 0.4 Å or more, to under 3.6 Å, are 2 O–U from 3.63 to 2.09 Å, 1 Li–Li from 2.97 to 2.27 Å, 2 Li–U from 3.65 to 3.11 Å, 1 Li–U from 3.86 to 3.29 Å, 1 Li–O from 3.61 to 2.05 Å, 2 Li–Li from 3.65 to 3.03 Å and 33 more, which may include new bonds. In all, 1 U, 4 Li and 4 O move by 0.6 to 1.4 Å.", "The crystal's gap in r²SCAN is 2.39 eV, and the swap leaves 2.0 electrons in it, about 0.3 eV above the valence band, and 10.0 electrons in it, about 0.9 eV above the valence band (from 0.6 to 1.1 eV in this cell).", "A learned potential (PET-OMat) gave DFT its first guess, and found no other low minimum by pushing the atoms around this pair, leaving aside any in which it goes back."]}, "run_times": {"this_property": ["The learned potential PET-OMat, relaxations of a supercell with an antisite pair (78 atoms, 1 defect position): 1.8 min on 16 vCPUs (AMD EPYC).", "r²SCAN relaxation in a fixed cell, 2 runs (78 atoms, 8 k-points): 25 s (6 steps) and 33 s (9 steps) on 16 vCPUs (AMD EPYC).", "r²SCAN single point, 3 runs (78 atoms): from 26 s (8 k-points, spin-polarised) to 34 s (3×3×3 k-mesh) on 16 vCPUs (AMD EPYC), summing to 88 s.", "r²SCAN single point, 2 runs (13 atoms): 7 s (48 k-points) and 16 s (162 k-points) on 4 vCPUs (AMD EPYC).", "r²SCAN single point (78 atoms, 8 k-points, spin-polarised): 4.5 min on 16 vCPUs (AMD EPYC).", "Together these used 2.4 vCPU-hours.", "Its runs, timed or not, include those on the perfect crystal."]}}